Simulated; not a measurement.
{"formula": "PbCdZnCl6", "space_group": "P-31c", "property": "Bader charges", "method": {"name": "r²SCAN+rVV10, with Bader's analysis of the density", "program": "our DFT code", "known_error": "In our tests on over 100 crystals, our DFT code's and VASP's mean charges of an element differed by 0.01 e in the median, and by about 0.3 e at most, in perchlorates, where our DFT code's match a calculation with all the electrons."}, "notes": ["A Bader charge is not an oxidation state: in a salt it's usually smaller, and in an alloy it also counts how the atoms share the space.", "Our own script averages the atoms' charges, and gives any maximum of the density on a bond between two like atoms of a non-metal or metalloid to those atoms.", "The values leave out spin–orbit coupling.", "The remaining notes are on the crystal's structure and ground state.", "Without spin–orbit coupling, the gap in r²SCAN+rVV10 of a halide of Tl or Pb is typically about 10% too narrow.", "With spin–orbit coupling a gap in r²SCAN+rVV10 is usually too narrow, so it needn't be nearer the real one than the gap without."], "structure": {"cell": {"a": 6.56, "c": 12.267}, "sites": [["Pb", "2b", 0, 0, 0], ["Cd", "2c", "1/3", "2/3", 0.25], ["Zn", "2d", "2/3", "1/3", 0.25], ["Cl", "12i", 0.0185, 0.372, 0.6336]], "relaxed_in": "r²SCAN+rVV10", "starting_structure": "a calculated one from the Alexandria database"}, "values": {"mean_charges_e": {"Pb": 1.38, "Cd": 1.23, "Zn": 1.24, "Cl": -0.64}, "mean_basin_volumes_Å3": {"Pb": 24.3, "Cd": 15.7, "Zn": 10.3, "Cl": 29.6}}, "ground_state": {"method": "r²SCAN+rVV10", "program": "our DFT code", "energy_above_hull_meV_per_atom": 38, "magnetic_order": "none"}, "run_times": {"this_property": ["Our DFT code, r²SCAN+rVV10 single point with Bader charges (18 atoms, 108 k-points): 16 s on 16 vCPUs (Intel Xeon)."]}}